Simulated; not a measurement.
{"formula": "Cs3In2I7", "space_group": "I4/mmm", "property": "band gap", "method": {"name": "HSE06, without phonons or spin–orbit coupling, but for the values that name the coupling", "program": "dft", "known_error": "In our tests HSE06 closed several narrow gaps, of up to 0.3 eV, and an optical one of 0.75 eV. A zero can also be false where the real crystal has a lower symmetry."}, "notes": ["The calculation keeps the crystal's symmetry, so it could miss a gap that needs orbitals or charges to order, or atoms to pair."], "caution": "The crystal's structure or ground state is in some doubt; see the notes after the results.", "structure": {"cell": {"a": 5.971, "c": 31.324}, "sites": [["Cs", "2a", 0, 0, 0], ["Cs", "4e", 0, 0, 0.1804], ["In", "4e", 0, 0, 0.3991], ["I", "2b", 0, 0, 0.5], ["I", "4e", 0, 0, 0.3014], ["I", "8g", 0, 0.5, 0.0961]], "relaxed_in": "r²SCAN+rVV10", "starting_structure": "a calculated one from the Alexandria database"}, "values": {"band_gap_eV": 0.0, "band_gap_with_spin_orbit_eV": 0.0}, "ground_state": {"method": "r²SCAN+rVV10", "program": "dft", "energy_above_hull_meV_per_atom": 25, "band_gap_eV": 0.0, "band_gap_with_spin_orbit_eV": 0.0, "magnetic_order": "none"}, "notes_on_the_results": {"notes": ["When HSE06 is made self-consistent with spin–orbit coupling, there is still no gap.", "The remaining notes are on the crystal's structure and ground state.", "In our runs, under 1% of the halogen-rich crystals that began from a measured structure were metals without moments. So the real crystal may distort, split its valences or take moments, and have a gap, though HSE06 seldom opened one in such a metal's own structure."]}, "run_times": {"this_property": ["HSE06 single point with band energies (12 atoms, 25 k-points, bands at 5 k-points): 24 s on 16 vCPUs (AMD EPYC).", "r²SCAN+SOC single point with band energies (12 atoms, 64 k-points, with a search for the band edges over many further k-points): 40 s on 16 vCPUs (AMD EPYC).", "HSE06+SOC single point with band energies (12 atoms, 25 k-points, bands at 3 k-points): 4.3 min on 16 vCPUs (Intel Xeon).", "r²SCAN single point (12 atoms, 25 k-points): 20 s on 4 vCPUs (Intel Xeon).", "r²SCAN single point (12 atoms, 243 k-points): 7 s on 16 vCPUs (AMD EPYC).", "r²SCAN single point with band energies (12 atoms, 100 k-points, bands at 60 k-points): 11 s on 16 vCPUs (AMD EPYC).", "Together these used 92 vCPU-minutes."]}}